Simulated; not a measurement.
{"formula": "K2ZrSe3", "space_group": "Cmcm", "property": "band gap", "method": {"name": "HSE06, without phonons or spin–orbit coupling, but for the values that name the coupling", "program": "dft", "known_error": "In our tests on 150 semiconductors to which it gave 1 to 4 eV, HSE06 missed the measured gap by 0.3 eV on average, and was up to about 1 eV too narrow in ionic ones."}, "notes": ["Coordinates of k are in the reciprocal axes of the conventional cell."], "structure": {"cell": {"a": 12.277, "b": 8.726, "c": 7.121}, "sites": [["K", "8g", 0.1615, 0.1699, 0.25], ["Zr", "4c", 0, 0.5891, 0.25], ["Se", "4c", 0, 0.8705, 0.25], ["Se", "8e", 0.3521, 0, 0]], "relaxed_in": "r²SCAN+rVV10", "starting_structure": "a calculated one from the Alexandria database"}, "values": {"band_gap_eV": 1.95, "gap_type": "direct", "valence_top_at": "zone-boundary point k = (1, 0, 0)", "conduction_bottom_at": "zone-boundary point k = (1, 0, 0)", "least_direct_gap_eV": 1.95, "band_gap_with_spin_orbit_eV": 1.93}, "ground_state": {"method": "r²SCAN+rVV10", "program": "dft", "energy_above_hull_meV_per_atom": 29, "band_gap_eV": 1.48, "magnetic_order": "none"}, "notes_on_the_results": {"notes": ["The gap with spin–orbit coupling is HSE06's, less the 0.02 eV that the coupling takes from the gap in r²SCAN on this structure.", "The remaining notes are on the crystal's structure and ground state.", "The crystal lies 29 meV per atom above another structure of this formula, one built by analogy with a form of Na₂ZrSe₃, in space group C2/m."]}, "run_times": {"this_property": ["HSE06 single point with band energies (12 atoms, 36 k-points, bands at 2 k-points): 79 s on 16 vCPUs (Intel Xeon).", "r²SCAN single point, 2 runs (12 atoms): 11 s (36 k-points) and 23 s (120 k-points) on 4 vCPUs (Intel Xeon).", "r²SCAN single point with band energies (12 atoms, 36 k-points, bands at 58 k-points): 18 s on 16 vCPUs (Intel Xeon).", "r²SCAN single point with band energies (12 atoms, 36 k-points, bands at 4 k-points): 13 s on 4 vCPUs (Intel Xeon).", "r²SCAN+SOC single point with band energies (12 atoms, 36 k-points, with a search for the band edges over many further k-points): 22 s on 16 vCPUs (Intel Xeon).", "Together these used 35 vCPU-minutes.", "Of these, the runs added for a study of the band edges with spin–orbit coupling (methods run: r²SCAN, r²SCAN+SOC) used 14 vCPU-minutes.", "A calculation may also rest on runs that weren't added for it."]}}